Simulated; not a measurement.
{"formula": "BaMn2P2", "space_group": "I4/mmm", "property": "quasiparticle band gap", "method": {"name": "G₀W₀ from r²SCAN, without phonons or spin–orbit coupling, but for the values that name the coupling", "program": "VASP 6.6.1", "known_error": "In our tests on 16 magnetic insulators of 3d metals, G₀W₀ from r²SCAN missed the measured gap, mostly an optical one, by 0.35 eV on average and by 1.1 at worst, and was usually too narrow."}, "notes": ["VASP gives the quasiparticle levels, in the ground state's magnetic order, and our own scripts extrapolate them in k-points and basis and interpolate them between k-points.", "Coordinates of k are in the reciprocal axes of the conventional cell.", "The remaining notes are on the crystal's structure and ground state.", "r²SCAN can choose the wrong magnetic order, or give one to a crystal that really has none."], "values": {"band_gap_eV": 0.55, "gap_type": "indirect", "valence_top_at": "Γ", "conduction_bottom_at": "near k = (0, 0, 0.67)", "least_direct_gap_eV": 0.82, "least_direct_gap_at": "Γ", "numerical_error_eV": 0.07, "band_gap_with_spin_orbit_eV": 0.53, "band_gap_in_r²SCAN_eV": 0.46, "quasiparticle_weight_at_valence_top": 0.69, "quasiparticle_weight_at_conduction_bottom": 0.74}, "structure": {"cell": {"a": 4.036, "c": 13.07}, "sites": [["Ba", "2a", 0, 0, 0], ["Mn", "4d", 0, 0.5, 0.25], ["P", "4e", 0, 0, 0.3544]], "relaxed_in": "r²SCAN", "starting_structure": "a calculated one from the Materials Project"}, "ground_state": {"method": "r²SCAN", "program": "our DFT code", "energy_above_hull_meV_per_atom": 0, "band_gap_eV": 0.46, "magnetic_order": "antiferromagnetic"}, "notes_on_the_results": {"notes": ["By their charge within the atoms' spheres, the states at the top are 59% Mn d and 17% P p, and those at the bottom 29% Mn d. At the bottom, most of the charge lies between the spheres. In these runs r²SCAN's own gap is 0.46 eV, and these two states lie 0.50 eV apart in it. The electrons' permittivity ε∞, in the RPA on r²SCAN's orbitals, is 13.5 on the finest mesh, and 16.7 on the one before. The quasiparticles' weights Z are 0.69 at the top and 0.74 at the bottom.", "Convergence: meshes of 16, 27 and 75 k-points, with the screening and the empty bands cut off at 100 eV, put the two edge states 0.48 eV apart. Extrapolating the mesh changes that by +0.02 eV, and extrapolating the basis by +0.04 eV. These steps are numerical, and only their sum is G₀W₀'s gap. The basis's effect was found on a coarse mesh, with cutoffs of up to 400 eV, and carried to these states by a fit on their orbitals. The gap's numerical error is about ±0.07 eV, mostly from the basis.", "With spin–orbit coupling and the spins along c, the gap is 0.53 eV. The shifts are those of like states in self-consistent r²SCAN+U, at the edges' k-points and others near them in energy. That run has a U of 4 eV, starts from the collinear filling of the d orbitals, and tries no other."]}, "run_times": {"this_property": ["Our DFT code, r²SCAN single point with band energies (5 atoms, 400 k-points, bands at 11 k-points, spin-polarised): 18 s on 4 vCPUs (AMD EPYC)."]}}